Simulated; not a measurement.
{"material": "amorphous Si₇₀Al₁₆Zr₁₄ oxynitride with 38% N", "family": "silicate glasses and oxynitrides", "design": {"base": "Si", "second": "Zr", "second_percent": 14, "third": "Al", "third_percent": 16, "fourth": null, "fourth_percent": 0, "nitrogen": 38}, "nominal_atomic_percent": {"Al": 6.12, "N": 23.46, "O": 38.28, "Si": 26.78, "Zr": 5.36}, "method": "One cell of this glass, which learned potentials quenched from the melt and DFT then relaxed. One cell's values scatter about the glass's. Springs kept the hot anions from pairing. So fast a quench leaves more disorder than a real glass has, and the composition may really crystallise or unmix. VASP then calculated the cells in r²SCAN+rVV10 at one k-point, without spin. A cell counts as relaxed if no force is over 0.15 eV/Å. A learned potential proposes how the ions follow a strain or a field, and directions in which it slides are pinned. That can leave one cell's modulus a fifth too high. The moduli are Voigt's averages, an upper bound. Neighbours are counted within 1.32 times the cation's usual distance to its three nearest anions, and their means are over the cations. The mean bond length averages each kind of bond's median. The formation energy is from the elements' crystals and molecules, whose runs had their own cutoff and k-meshes, with no correction. The electrons' responses are plain r²SCAN's. The spectrum is of independent electrons on a finer mesh, with the empty bands raised by HSE06's shift. Tauc's line is fitted where α is 30,000 to 200,000 per cm, and no gap is given where it ends well below the cells' lowest transitions. The index is at 633 nm, from ε∞ in a finite field, with that spectrum's dispersion.", "check_against_measurements": {"summary": "Against measurements on dense films and bulk glasses of oxides and oxynitrides, this method's mean error, and its root-mean-square error in a change, were: density 1% low and 5% (45 cases); Young's modulus 18% low and 21% (29 cases); index 1% high and 3% (34 cases); dielectric constant κ 3% low and 37% (76 cases); Tauc gap 13% low and 23% (31 cases, and 1 with no value). Over amorphous materials of all sorts, they were 1% high and 2% for 50 bond lengths, and 1% high and 13% for 53 coordination numbers. No formation energy or thermal conductivity was compared.", "properties": {"density": {"bar": "met", "least_change_taken_as_resolved": "12%"}, "Young's modulus": {"bar": "missed, with an error in a change of 21% (23% among films), against a bar of 11% and 64% for predicting no change", "least_change_taken_as_resolved": "26%"}, "refractive index": {"bar": "missed, with an error in a change of 4.1% among films, against a bar of 3.5% and 19% for predicting no change", "least_change_taken_as_resolved": "7%"}, "dielectric constant κ": {"bar": "missed, with an error in a change of 37% (45% among films), against a bar of 15% and 90% for predicting no change", "least_change_taken_as_resolved": "45%"}, "Tauc gap": {"bar": "missed, with an error in a change of 23%, against a bar of 9% and 39% for predicting no change", "least_change_taken_as_resolved": "26%"}, "mean bond length": {"bar": "missed, with an error in a change of 2.7% among films, against a bar of 2% and 22% for predicting no change", "least_change_taken_as_resolved": "4%"}, "mean coordination number": {"bar": "missed, with an error in a change of 13% (15% among films), against a bar of 10% and 69% for predicting no change", "least_change_taken_as_resolved": "17%"}}}, "atoms_in_the_cell": {"Al": 6, "N": 24, "O": 39, "Si": 28, "Zr": 5}, "density_g_per_cm3": 3.082, "youngs_modulus_gpa": 129.262, "mean_coordination": 4.256, "mean_bond_length_angstrom": 1.792, "formation_energy_ev_per_atom": -2.252, "bulk_modulus_gpa": 89.529, "shear_modulus_gpa": 51.32, "failures": [], "structure_from_the_learned_potential": {"cubic_cell_side_angstrom": 10.845, "positions_angstrom": {"Al": [[1.708, 6.999, 5.015], [9.242, 7.99, 4.449], [8.832, 0.601, 3.997], [9.813, 5.819, 5.819], [2.724, 4.307, 9.992], [6.907, 9.262, 7.016]], "N": [[0.303, 10.651, 7.167], [5.359, 2.216, 1.815], [9.526, 5.883, 7.718], [1.928, 8.521, 8.79], [6.452, 7.475, 7.015], [8.303, 3.477, 7.281], [4.313, 3.466, 10.367], [0.976, 6.1, 1.761], [2.375, 4.05, 8.237], [6.179, 10.588, 1.981], [2.808, 6.948, 3.487], [1.773, 0.104, 4.662], [3.403, 10.71, 2.116], [2.322, 8.324, 0.687], [8.307, 6.634, 5.203], [6.189, 4.858, 1.015], [3.711, 4.819, 1.69], [5.043, 7.816, 2.089], [1.369, 9.089, 3.054], [6.19, 1.402, 9.614], [9.56, 1.354, 5.629], [3.021, 10.466, 7.271], [10.323, 3.969, 5.28], [8.308, 10.815, 10.632]], "O": [[5.795, 3.736, 8.109], [3.049, 10.838, 10.153], [6.33, 2.223, 5.916], [5.474, 6.891, 4.594], [9.801, 9.801, 4.179], [4.064, 6.166, 7.408], [10.784, 0.999, 3.206], [10.782, 7.099, 4.889], [0.227, 6.779, 9.903], [2.814, 6.134, 10.127], [8.856, 3.838, 0.922], [5.494, 6.698, 9.608], [1.493, 3.957, 0.478], [4.396, 8.561, 8.132], [8.38, 7.928, 2.959], [6.398, 4.892, 5.883], [7.279, 0.115, 4.571], [3.674, 3.746, 6.174], [4.801, 9.362, 0.033], [5.713, 10.56, 6.525], [8.567, 9.632, 6.514], [1.814, 5.592, 6.018], [9.727, 8.739, 0.964], [1.606, 3.653, 3.12], [10.228, 4.018, 9.426], [1.852, 1.939, 6.422], [2.381, 8.178, 6.086], [8.387, 1.586, 2.651], [10.737, 9.972, 9.738], [8.697, 6.249, 0.82], [8.863, 8.184, 9.472], [10.569, 8.226, 7.63], [4.051, 1.864, 8.16], [4.785, 0.904, 4.179], [8.626, 0.77, 8.102], [7.146, 8.314, 0.665], [6.652, 9.884, 8.688], [7.793, 4.871, 9.617], [4.059, 9.148, 4.237]], "Si": [[1.773, 0.256, 6.394], [0.42, 10.333, 3.687], [4.893, 0.755, 2.524], [7.49, 0.36, 9.21], [2.979, 2.788, 7.303], [1.781, 7.575, 2.222], [8.483, 7.784, 1.42], [6.712, 6.489, 5.623], [6.005, 0.73, 5.283], [2.059, 4.736, 1.947], [3.259, 9.851, 0.571], [5.19, 2.695, 9.178], [9.343, 9.492, 10.42], [0.53, 9.432, 8.359], [9.333, 2.939, 6.089], [9.45, 0.107, 6.853], [6.626, 3.577, 6.742], [2.923, 8.785, 7.426], [5.869, 9.081, 1.313], [2.984, 5.071, 6.952], [2.832, 9.975, 3.588], [5.227, 7.092, 8.089], [1.814, 7.439, 10.104], [7.72, 4.899, 0.414], [9.897, 7.203, 8.654], [4.395, 7.617, 3.651], [4.897, 3.682, 1.147], [8.964, 4.52, 8.527]], "Zr": [[10.508, 4.93, 0.346], [7.285, 1.3, 1.153], [0.779, 2.49, 4.405], [4.567, 10.661, 8.771], [4.738, 6.38, 0.592]]}}, "structure_relaxed_by_dft": {"cubic_cell_side_angstrom": 10.84, "positions_angstrom": {"Al": [[1.71, 6.982, 5.013], [9.238, 7.99, 4.455], [8.834, 0.586, 3.998], [9.815, 5.814, 5.809], [2.719, 4.296, 10.0], [6.903, 9.25, 7.017]], "N": [[0.3, 10.648, 7.156], [5.378, 2.23, 1.822], [9.526, 5.878, 7.706], [1.927, 8.506, 8.776], [6.455, 7.462, 7.012], [8.291, 3.467, 7.287], [4.296, 3.441, 10.375], [0.97, 6.109, 1.754], [2.379, 4.042, 8.241], [6.189, 10.602, 1.964], [2.8, 6.95, 3.483], [1.784, 0.099, 4.667], [3.416, 10.71, 2.108], [2.318, 8.322, 0.679], [8.307, 6.624, 5.193], [6.168, 4.881, 1.007], [3.711, 4.83, 1.692], [5.035, 7.829, 2.091], [1.374, 9.106, 3.035], [6.181, 1.387, 9.604], [9.545, 1.35, 5.626], [3.02, 10.454, 7.272], [10.302, 3.969, 5.275], [8.311, 10.815, 10.635]], "O": [[5.784, 3.725, 8.115], [3.056, 0.002, 10.143], [6.329, 2.218, 5.909], [5.472, 6.887, 4.594], [9.807, 9.796, 4.184], [4.055, 6.158, 7.404], [10.796, 1.013, 3.217], [10.783, 7.097, 4.874], [0.22, 6.77, 9.895], [2.803, 6.125, 10.127], [8.818, 3.817, 0.911], [5.49, 6.694, 9.602], [1.488, 3.967, 0.491], [4.404, 8.556, 8.12], [8.367, 7.951, 2.966], [6.39, 4.887, 5.89], [7.275, 0.11, 4.561], [3.668, 3.729, 6.169], [4.798, 9.351, 0.032], [5.712, 10.553, 6.527], [8.557, 9.618, 6.503], [1.807, 5.573, 6.014], [9.729, 8.728, 0.963], [1.613, 3.677, 3.14], [10.223, 4.0, 9.414], [1.846, 1.936, 6.431], [2.382, 8.167, 6.075], [8.409, 1.584, 2.659], [10.736, 9.971, 9.733], [8.696, 6.245, 0.834], [8.858, 8.184, 9.464], [10.562, 8.23, 7.619], [4.05, 1.852, 8.158], [4.78, 0.901, 4.176], [8.621, 0.76, 8.103], [7.143, 8.309, 0.666], [6.653, 9.866, 8.693], [7.8, 4.889, 9.611], [4.062, 9.144, 4.236]], "Si": [[1.775, 0.248, 6.394], [0.429, 10.333, 3.685], [4.902, 0.767, 2.515], [7.486, 0.352, 9.212], [2.976, 2.776, 7.31], [1.77, 7.581, 2.219], [8.478, 7.781, 1.426], [6.715, 6.48, 5.616], [6.001, 0.726, 5.278], [2.061, 4.76, 1.962], [3.251, 9.853, 0.57], [5.18, 2.685, 9.186], [9.343, 9.487, 10.415], [0.535, 9.433, 8.352], [9.31, 2.932, 6.081], [9.441, 0.099, 6.847], [6.617, 3.569, 6.746], [2.926, 8.773, 7.414], [5.872, 9.09, 1.318], [2.976, 5.055, 6.955], [2.843, 9.983, 3.583], [5.226, 7.081, 8.078], [1.808, 7.435, 10.093], [7.7, 4.91, 0.414], [9.887, 7.202, 8.638], [4.392, 7.612, 3.65], [4.891, 3.69, 1.153], [8.96, 4.521, 8.513]], "Zr": [[10.498, 4.909, 0.332], [7.314, 1.326, 1.15], [0.792, 2.505, 4.421], [4.577, 10.65, 8.772], [4.72, 6.407, 0.589]]}}, "run_times": ["melt and quench on the learned potential PET-MAD-S 1.6 (with VASP's single points, to correct its pressure), 6 runs (99 to 102 atoms): 3,293 to 5,139 s each on 4 vCPUs (AMD EPYC, Intel Xeon).", "r²SCAN+rVV10 relaxation in VASP, 6 runs (99 to 102 atoms): 301 to 398 s each on 16 vCPUs (AMD EPYC, Intel Xeon).", "r²SCAN response to a field in VASP, 4 runs (99 to 102 atoms): 748 to 1,374 s each on 16 vCPUs (AMD EPYC, Intel Xeon).", "r²SCAN+rVV10 force constants in VASP, 4 runs (99 to 102 atoms): 479 to 676 s each on 16 vCPUs (AMD EPYC).", "r²SCAN+rVV10 elastic constants in VASP, 6 runs (99 to 102 atoms): 554 to 720 s each on 16 vCPUs (AMD EPYC, Intel Xeon).", "HSE06 levels in VASP, 4 runs (99 to 102 atoms): 108 to 188 s each on 16 vCPUs (AMD EPYC, Intel Xeon).", "r²SCAN optical spectrum in VASP, 4 runs (99 to 102 atoms): 346 to 576 s each on 16 vCPUs (AMD EPYC, Intel Xeon)."]}